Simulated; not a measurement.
{"guest": "Ta", "face": "C54-TiSi₂(111)", "about": "Ta in place of Si, from the face inwards. That bears on whether it gathers at the face of a growing film of TiSi2, or is buried in it. The face was cut from the crystal with a = 4.81, b = 8.27, c = 8.54 Å, with Si outermost.", "method": "Plane-wave PAW DFT in VASP 6.6.1, with its usual datasets at 450 eV. rev-vdW-DF2 made the structures, from the proposals of the learned potential PET-MAD. RPBE, BEEF-vdW and r²SCAN+rVV10 are single points on those, with all lengths scaled to each one's own lattice. The face is an ideal one, in a small cell with no other defect, and energies are electronic unless they say otherwise. The slab is Ti18Si36, 10.6 Å thick with its lowest 15 atoms held, in a cell of 0.68 nm² by 24.4 Å. Its k-mesh is 3×2 shifted for structures and 5×4 shifted for energies, which are extrapolated from a Gaussian smearing of 0.2 eV, and have a dipole correction. The slab's runs have no spin, and each state was tested for a magnet from one start in rev-vdW-DF2. As the clean slab relaxed, an atom moved by 1.07 Å from the ideal cut. Against rev-vdW-DF2's, lengths are +0.7% in RPBE, -0.1% in BEEF-vdW, -0.4% in r²SCAN+rVV10. The guest is counted from solid Ta, and the atom that it replaces from solid Si, which needn't be in equilibrium with this compound.", "search": "One Si atom was replaced in each of 4 of its planes. At each site, PET-MAD relaxed 32 starts up to 1.5 Å off the site, and DFT the lowest one or two that stayed within 2.4 Å of it and left the other atoms on theirs. Any structure in which whole planes of the film had slid was set aside, even if lower, since these values are for the unfaulted film. The guest may be lower between the atoms, on top of the face, or where a neighbour has filled the site, none of which is sought here, and nor is any barrier.", "known_errors": ["Our check against measurements, mostly quoted ones, had only lone atoms in pure metals, with no halogen and only two on a lattice site. It added the interstitials' zero-point energies. For the deepest H's energy against the enthalpy of solution in the bulk, in 14 cases (H), rev-vdW-DF2 was off by a mean 0.11 eV (24% of their mean size), and by 21% in the changes between them, which met our mark. The first figure is 42% in RPBE, 52% in BEEF-vdW and 23% in r²SCAN+rVV10. For the face's state against the deepest, beside the enthalpy of segregation, in 15 cases (C, S, Si and H), rev-vdW-DF2 was off by a mean 0.29 eV (23% of their mean size), and by 56% in the changes between them, which missed our mark. The first figure is 25% in RPBE, 25% in BEEF-vdW and 30% in r²SCAN+rVV10. Those on a lattice site were off by 0.70 eV (50%) and 0.75 eV (79%), against measurements that we had marked beforehand as weak.", "In random samples, the differences between a case's states and tops moved by a mean 0.01 eV (1% of their mean size) and at most 0.10 eV, in 174 cases, with two more k-points each way in rev-vdW-DF2. Lone atoms' formation energies then moved by a mean 0.01 eV (1% of their mean size) and at most 0.14 eV, in 171 cases. The Bader charges' grid wasn't tested.", "Our DFT code, a second code with its own datasets, differed on the energies between states and tops by a mean 0.02 eV (1% of their mean size) and at most 0.14 eV, in 122 cases, and in r²SCAN+rVV10 by a mean 0.02 eV (1% of their mean size) and at most 0.15 eV, in 122 cases. It didn't repeat the formation energies.", "On lattice sites, a larger slab moved those differences in rev-vdW-DF2 by a mean 0.11 eV (13% of their mean size) and at most 0.53 eV, in 18 cases, and the formation energies by a mean 0.09 eV (5% of their mean size) and at most 0.59 eV, in 20 cases.", "Between the atoms, a larger slab moved those differences in rev-vdW-DF2 by a mean 0.08 eV (4% of their mean size) and at most 0.37 eV, in 9 cases, and the formation energies by a mean 0.05 eV (4% of their mean size) and at most 0.20 eV, in 9 cases.", "With three times the starts, on the same potential, 1 of 119 states and 1 of 15 tops were new or over 0.05 eV lower."], "sites": [{"site_under_the_outermost_atoms_Å": 0.0, "the_guest_lies": "in the site", "formation_energy_eV": {"rev-vdW-DF2": 1.97, "RPBE": 1.92, "BEEF-vdW": 1.98, "r²SCAN+rVV10": 2.07, "range": "0.15 eV, 8% of their mean size", "signs": "agree"}, "energy_over_that_at_4.4_Å_eV": {"rev-vdW-DF2": 0.44, "RPBE": 0.44, "BEEF-vdW": 0.43, "r²SCAN+rVV10": 0.54, "range": "0.11 eV, 24% of their mean size", "signs": "agree"}, "in_rev-vdW-DF2": {"move_off_the_site_Å": 0.29, "height_over_the_clean_face's_outermost_atoms_Å": 0.08, "nearest_neighbours_Å": {"Si": [2.48, 2.53], "Ti": [2.57, 2.65, 2.79]}, "bader_charge_e": 0.04, "largest_move_of_a_film_atom_Å": 0.21, "it_and_its_neighbours_Å": "Ta 0.00 0.00 0.08; Si 0.33 0.38 -2.34; Si 0.50 2.43 -0.43; Ti -1.86 1.43 -0.97; Ti 1.88 -1.52 -1.00; Ti -1.25 -1.63 -1.81"}}, {"site_under_the_outermost_atoms_Å": 0.6, "the_guest_lies": "in the site", "formation_energy_eV": {"rev-vdW-DF2": 2.25, "RPBE": 2.23, "BEEF-vdW": 2.3, "r²SCAN+rVV10": 2.35, "range": "0.12 eV, 5% of their mean size", "signs": "agree"}, "energy_over_that_at_4.4_Å_eV": {"rev-vdW-DF2": 0.71, "RPBE": 0.74, "BEEF-vdW": 0.76, "r²SCAN+rVV10": 0.82, "range": "0.11 eV, 15% of their mean size", "signs": "agree"}, "in_rev-vdW-DF2": {"move_off_the_site_Å": 0.24, "height_over_the_clean_face's_outermost_atoms_Å": -0.67, "nearest_neighbours_Å": {"Ti": [2.57, 2.58, 2.63, 2.9], "Si": [2.61, 2.69, 2.77, 3.02, 3.12]}, "bader_charge_e": 0.13, "largest_move_of_a_film_atom_Å": 0.53, "it_and_its_neighbours_Å": "Ta 0.00 0.00 -0.67; Ti -2.15 -1.37 -0.94; Ti 1.83 1.79 -0.98; Si 0.11 -2.50 0.05; Ti -1.43 1.82 -1.93; Si 0.91 0.71 -3.11; Si 0.07 -2.25 -2.30; Ti 2.39 -1.29 -1.70; Si -1.39 -0.35 -3.33; Si -0.14 3.04 0.02"}}, {"site_under_the_outermost_atoms_Å": 3.1, "the_guest_lies": "in the site", "formation_energy_eV": {"rev-vdW-DF2": 0.99, "RPBE": 0.94, "BEEF-vdW": 0.99, "r²SCAN+rVV10": 0.92, "range": "0.07 eV, 7% of their mean size", "signs": "agree"}, "energy_over_that_at_4.4_Å_eV": {"rev-vdW-DF2": -0.54, "RPBE": -0.55, "BEEF-vdW": -0.56, "r²SCAN+rVV10": -0.61, "range": "0.07 eV, 12% of their mean size", "signs": "agree"}, "in_rev-vdW-DF2": {"move_off_the_site_Å": 0.19, "height_over_the_clean_face's_outermost_atoms_Å": -2.99, "nearest_neighbours_Å": {"Si": [2.66, 2.66, 2.71, 2.74, 2.79, 2.93, 2.96, 3.07], "Ti": [2.68, 2.7, 2.8, 2.86, 2.89]}, "bader_charge_e": 0.38, "largest_move_of_a_film_atom_Å": 0.27, "it_and_its_neighbours_Å": "Ta 0.00 0.00 -2.99; Si 1.55 2.12 -3.37; Si -2.45 -0.93 -3.46; Ti 0.85 1.24 -0.77; Ti -0.22 -2.02 -4.77; Si -0.75 -0.65 -0.47; Si 2.11 -1.06 -4.38; Si -1.57 1.88 -4.34; Ti 1.46 -1.95 -1.61; Ti 0.67 0.98 -5.59; Ti -2.38 1.04 -1.71; Si 2.85 0.11 -2.32; Si -0.87 -2.77 -2.39; Si -0.66 2.92 -2.32"}}, {"site_under_the_outermost_atoms_Å": 4.4, "the_guest_lies": "in the site", "formation_energy_eV": {"rev-vdW-DF2": 1.53, "RPBE": 1.49, "BEEF-vdW": 1.55, "r²SCAN+rVV10": 1.53, "range": "0.06 eV, 4% of their mean size", "signs": "agree"}, "in_rev-vdW-DF2": {"move_off_the_site_Å": 0.15, "height_over_the_clean_face's_outermost_atoms_Å": -4.38, "nearest_neighbours_Å": {"Si": [2.57, 2.64, 2.7, 2.76, 2.79, 3.09, 3.09], "Ti": [2.63, 2.65, 2.73, 2.87, 2.93]}, "bader_charge_e": 0.31, "largest_move_of_a_film_atom_Å": 0.17, "it_and_its_neighbours_Å": "Ta 0.00 0.00 -4.38; Si 1.01 1.05 -2.26; Ti -2.37 -1.11 -4.70; Si -0.03 -2.11 -5.97; Ti 1.71 2.01 -4.67; Si -2.19 0.95 -3.12; Ti -1.46 1.94 -5.64; Si 0.87 0.89 -6.84; Si 1.55 -1.94 -3.12; Ti 2.33 -1.12 -5.62; Ti -0.65 -0.94 -1.68; Si -1.43 -0.15 -7.12; Si -0.53 2.89 -3.42"}}], "run_times": ["rev-vdW-DF2 single points on a crystal at several volumes in VASP, 3 runs (1 to 6 atoms): 395 to 784 s each on 16 vCPUs (AMD EPYC).", "RPBE single points on a crystal at several volumes in VASP, 3 runs (1 to 6 atoms): 23 to 281 s each on 16 vCPUs (AMD EPYC).", "BEEF-vdW single points on a crystal at several volumes in VASP, 3 runs (1 to 6 atoms): 386 to 917 s each on 16 vCPUs (AMD EPYC).", "r²SCAN+rVV10 single points on a crystal at several volumes in VASP, 3 runs (1 to 6 atoms): 97 to 1,004 s each on 16 vCPUs (AMD EPYC).", "a search with the learned potential PET-MAD, 5 runs (54 atoms): 47 to 65 s each on 16 vCPUs (AMD EPYC, Intel Xeon).", "rev-vdW-DF2 relaxation of a slab in VASP, with the learned potential PET-MAD choosing the steps, 7 runs (54 atoms): 386 to 1,018 s each on 16 vCPUs (AMD EPYC, Intel Xeon).", "rev-vdW-DF2 single point on a slab in VASP, with Bader's charges by critic2, 6 runs (54 atoms): 477 to 649 s each on 16 vCPUs (AMD EPYC, Intel Xeon).", "RPBE, BEEF-vdW and r²SCAN+rVV10 single points on a slab in VASP, 5 runs (54 atoms): 1,650 to 5,221 s each on 16 vCPUs (AMD EPYC, Intel Xeon).", "rev-vdW-DF2 test for spin in VASP, 5 runs (54 atoms): 734 to 1,102 s each on 16 vCPUs (AMD EPYC, Intel Xeon)."]}